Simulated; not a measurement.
{"material": "amorphous Hf₀.₉Mg₀.₁O₁.₉ on InSb", "family": "amorphous insulators on silicon, germanium and other cubic channels", "design": {"channel": "InSb", "host": "Hf", "guest": "Mg", "share": 0.1, "nitrogen": 0}, "what": "one periodic stack of amorphous Hf₀.₉Mg₀.₁O₁.₉ and InSb(001), with two interfaces", "formula": "Hf55In48Mg6O128Sb40", "method": "A stack is periodic, with two abrupt interfaces on InSb(001), and has no native oxide, interlayer, hydrogen or fixed charge. Both of the channel's faces end in In. The insulator has just enough extra anions to take the electrons of the faces' cut bonds. The insulator was melted and quenched between the faces by the learned potential PET-MAD, with every mass set to 25 u, under restraints that keep the channel whole, its back bonds free of anions, the anions apart and the film unpolarised. Then r²SCAN relaxed it for up to about eight steps at one k-point, with the channel's inner planes held, and lined up the two sides by the potentials at their atoms. The insulator's edges are medians over 6 cells of the glass alone, which PET-MAD quenched and r²SCAN relaxed. They are from PBE0 with 1/ε∞ of exact exchange, in one snapshot of PET-MAD's zero-point and 300 K vibrations. The channel's edges are HSE06's at r²SCAN's lattice, with the valence edge raised as spin–orbit coupling raises r²SCAN's. The code is our DFT code, but for the channel's lattice and spin–orbit shift and the glass's ε∞, which are VASP's.", "check_against_measurements": {"summary": "This method failed its check, against internal photoemission from one group on 12 channels and photoemission from seven groups on silicon. Between channels, a change in the insulator's conduction edge over the channel's valence edge was 0.68 eV off (root mean square), where 0.5 was allowed and predicting no change gives 0.70. A change of insulator was 0.69 eV off for electrons, against 0.64, and 0.87 for holes, against 0.92. Without silica, both were about twice as far off as predicting no change. Against internal photoemission, the conduction edges of insulators other than silica lay 0.5 eV too low on silicon, on average, and 0.5 eV too high on germanium. Barriers for holes were 0.7 eV too high on average, and Al₂O₃'s and HfO₂'s on silicon 0.9 to 2.3 eV too high. Nine of the alloy channels weren't compared, SiGe among them. The channel's gap, which the barrier for electrons subtracts, is unchecked, as are the density, the permittivity and the bonds.", "properties": {}}, "caveats": ["The potential feels no long-range field, and it sets where the ions near the interface end up, and so the interface's dipole. Melting eight pairs again in r²SCAN moved their mean barriers by up to 0.7 eV, and the standard errors leave that out.", "A stack has a gap if r²SCAN gives it over 0.3 eV at its one k-point. The others are averaged in, and the mean is unsound if they are the majority.", "By our own rule, a cell is partly crystallised if its cations' strongest Bragg peak is over half a perfect crystal's. Glassy ones have 0.15 to 0.4 of it, and some lie between.", "The hybrid's gaps of these glasses can miss those of real films by about 2 eV either way. Silica's is 9.9 eV against a measured 8.9 (Afanas'ev and Stesmans, 2000)."], "caution": "Some of these results are doubtful; see the notes after them.", "this_stack": {"electron_barrier_ev": 3.174, "hole_barrier_ev": 2.802, "r2scan_gap_at_one_k_point_ev": 0.876}, "mean_of_all_stacks": {"electron_barrier_ev": 3.04, "hole_barrier_ev": 2.935, "percent_with_a_gap": 100.0}, "partly_crystallised": false, "strongest_bragg_peak_of_the_cations": 0.323, "mean_atom_of_the_channel_faces": {"bonds_to_insulator_anions": 2.312, "bonds_to_insulator_cations": 0.188, "bonds_along_the_face": 0.0, "share_with_under_four_bonds": 0.0}, "largest_force_left_ev_angstrom": 0.094, "quench_ps": 13.8, "structure_from_learned_potential": {"lattice_angstrom": [[13.113, 0.0, 0.0], [0.0, 13.113, 0.0], [0.0, 0.0, 32.799]], "sites_fractional": [["In", 0.0092, 0.9951, 0.5024], ["In", 0.24, 0.2495, 0.496], ["In", 0.0469, 0.5566, 0.5073], ["In", 0.2734, 0.7452, 0.508], ["In", 0.4813, 0.9613, 0.4802], ["In", 0.7735, 0.2464, 0.5073], ["In", 0.4668, 0.4586, 0.4801], ["In", 0.7952, 0.7529, 0.5127], ["Sb", 0.1167, 0.3884, 0.453], ["Sb", 0.3706, 0.1247, 0.4477], ["Sb", 0.1364, 0.8665, 0.4555], ["Sb", 0.3671, 0.6248, 0.4452], ["Sb", 0.6396, 0.3614, 0.4502], ["Sb", 0.8736, 0.1135, 0.4515], ["Sb", 0.6449, 0.8496, 0.4513], ["Sb", 0.8869, 0.6264, 0.4538], ["In", 0.9971, 0.2508, 0.403], ["In", 0.2443, 0.996, 0.4006], ["In", 0.0051, 0.7553, 0.4018], ["In", 0.2422, 0.4953, 0.3985], ["In", 0.5026, 0.2488, 0.3997], ["In", 0.7461, 0.995, 0.4004], ["In", 0.5022, 0.7477, 0.3995], ["In", 0.7518, 0.5009, 0.4011], ["Sb", 0.125, 0.125, 0.3498], ["Sb", 0.375, 0.375, 0.3498], ["Sb", 0.125, 0.625, 0.3498], ["Sb", 0.375, 0.875, 0.3498], ["Sb", 0.625, 0.125, 0.3498], ["Sb", 0.875, 0.375, 0.3498], ["Sb", 0.625, 0.625, 0.3498], ["Sb", 0.875, 0.875, 0.3498], ["In", 0.0, 0.0, 0.2998], ["In", 0.25, 0.25, 0.2998], ["In", 0.0, 0.5, 0.2998], ["In", 0.25, 0.75, 0.2998], ["In", 0.5, 0.0, 0.2998], ["In", 0.75, 0.25, 0.2998], ["In", 0.5, 0.5, 0.2998], ["In", 0.75, 0.75, 0.2998], ["Sb", 0.125, 0.375, 0.2499], ["Sb", 0.375, 0.125, 0.2499], ["Sb", 0.125, 0.875, 0.2499], ["Sb", 0.375, 0.625, 0.2499], ["Sb", 0.625, 0.375, 0.2499], ["Sb", 0.875, 0.125, 0.2499], ["Sb", 0.625, 0.875, 0.2499], ["Sb", 0.875, 0.625, 0.2499], ["In", 0.0, 0.25, 0.1999], ["In", 0.25, 0.0, 0.1999], ["In", 0.0, 0.75, 0.1999], ["In", 0.25, 0.5, 0.1999], ["In", 0.5, 0.25, 0.1999], ["In", 0.75, 0.0, 0.1999], ["In", 0.5, 0.75, 0.1999], ["In", 0.75, 0.5, 0.1999], ["Sb", 0.125, 0.125, 0.1499], ["Sb", 0.375, 0.375, 0.1499], ["Sb", 0.125, 0.625, 0.1499], ["Sb", 0.375, 0.875, 0.1499], ["Sb", 0.625, 0.125, 0.1499], ["Sb", 0.875, 0.375, 0.1499], ["Sb", 0.625, 0.625, 0.1499], ["Sb", 0.875, 0.875, 0.1499], ["In", 0.0134, 0.9856, 0.1003], ["In", 0.2502, 0.253, 0.101], ["In", 0.0016, 0.496, 0.0996], ["In", 0.2497, 0.7519, 0.0981], ["In", 0.5072, 0.9916, 0.1026], ["In", 0.7595, 0.2433, 0.0988], ["In", 0.5052, 0.4989, 0.0954], ["In", 0.7604, 0.7332, 0.0979], ["Sb", 0.134, 0.3779, 0.0486], ["Sb", 0.3842, 0.1262, 0.0562], ["Sb", 0.1516, 0.8934, 0.0469], ["Sb", 0.3726, 0.6322, 0.0421], ["Sb", 0.6548, 0.3803, 0.0465], ["Sb", 0.8906, 0.1115, 0.0515], ["Sb", 0.6328, 0.872, 0.0525], ["Sb", 0.8769, 0.6002, 0.0441], ["In", 0.0296, 0.2263, 0.0035], ["In", 0.2817, 0.0565, 0.9877], ["In", 0.0176, 0.7484, 0.0161], ["In", 0.2107, 0.5368, 0.9955], ["In", 0.5479, 0.2159, 0.0154], ["In", 0.7534, 0.0004, 0.0027], ["In", 0.4682, 0.808, 0.004], ["In", 0.8159, 0.4257, 0.9845], ["O", 0.1499, 0.059, 0.8609], ["Hf", 0.9965, 0.7581, 0.8281], ["Hf", 0.4904, 0.51, 0.8432], ["O", 0.8753, 0.3479, 0.8718], ["O", 0.7707, 0.8529, 0.6197], ["O", 0.5747, 0.2864, 0.8935], ["O", 0.8075, 0.0359, 0.5955], ["Hf", 0.625, 0.1546, 0.9258], ["O", 0.16, 0.1279, 0.6102], ["Hf", 0.9988, 0.0131, 0.847], ["O", 0.2448, 0.1675, 0.7157], ["O", 0.3426, 0.9753, 0.8747], ["Hf", 0.1303, 0.5334, 0.8032], ["Hf", 0.6694, 0.3124, 0.5951], ["O", 0.6109, 0.4094, 0.8348], ["Hf", 0.397, 0.8683, 0.916], ["Hf", 0.8842, 0.6162, 0.6074], ["O", 0.3064, 0.7608, 0.9001], ["O", 0.3153, 0.8408, 0.701], ["O", 0.7288, 0.2547, 0.8336], ["Hf", 0.7688, 0.8468, 0.8027], ["O", 0.7701, 0.6776, 0.5707], ["Hf", 0.3828, 0.3977, 0.5692], ["O", 0.9616, 0.4269, 0.6922], ["Hf", 0.474, 0.6115, 0.7512], ["Hf", 0.713, 0.6586, 0.8607], ["O", 0.3832, 0.1557, 0.6574], ["O", 0.9976, 0.6031, 0.8199], ["O", 0.9206, 0.8231, 0.9771], ["O", 0.3166, 0.1454, 0.9334], ["O", 0.8808, 0.1099, 0.846], ["O", 0.8524, 0.468, 0.6241], ["Hf", 0.4688, 0.6304, 0.5801], ["O", 0.9066, 0.9564, 0.7231], ["O", 0.2559, 0.0589, 0.7819], ["O", 0.1765, 0.4998, 0.935], ["O", 0.5295, 0.8107, 0.9445], ["Mg", 0.211, 0.6141, 0.5863], ["O", 0.022, 0.2593, 0.7972], ["O", 0.783, 0.5277, 0.7219], ["O", 0.0417, 0.7616, 0.7693], ["O", 0.4487, 0.3496, 0.6744], ["Hf", 0.3347, 0.3438, 0.7979], ["Hf", 0.2839, 0.8473, 0.6393], ["O", 0.1004, 0.6515, 0.9761], ["O", 0.1783, 0.3749, 0.6705], ["Hf", 0.4065, 0.2635, 0.9092], ["Hf", 0.9728, 0.3546, 0.7483], ["O", 0.5865, 0.5952, 0.618], ["Hf", 0.0805, 0.0393, 0.6514], ["O", 0.3717, 0.5631, 0.8791], ["O", 0.6089, 0.7475, 0.6787], ["Hf", 0.9191, 0.1093, 0.7247], ["Hf", 0.8971, 0.9082, 0.5907], ["O", 0.8308, 0.1615, 0.7713], ["O", 0.649, 0.2044, 0.5482], ["Hf", 0.6428, 0.8817, 0.908], ["O", 0.4585, 0.4737, 0.7807], ["O", 0.9535, 0.5181, 0.5598], ["Mg", 0.9054, 0.2522, 0.9159], ["Hf", 0.5025, 0.3636, 0.7325], ["Hf", 0.1693, 0.3791, 0.6048], ["O", 0.1014, 0.834, 0.7004], ["Hf", 0.3041, 0.2881, 0.6819], ["Hf", 0.5262, 0.4685, 0.6464], ["Hf", 0.796, 0.1307, 0.6381], ["O", 0.2319, 0.2891, 0.8853], ["Hf", 0.5225, 0.0901, 0.6746], ["O", 0.5472, 0.0098, 0.9165], ["O", 0.5, 0.2151, 0.9549], ["O", 0.7394, 0.4487, 0.9317], ["Hf", 0.4513, 0.8777, 0.573], ["Hf", 0.302, 0.6801, 0.848], ["O", 0.6275, 0.152, 0.785], ["O", 0.1534, 0.6539, 0.5326], ["O", 0.6443, 0.7617, 0.822], ["Hf", 0.0567, 0.1811, 0.56], ["O", 0.0897, 0.4612, 0.751], ["O", 0.925, 0.3141, 0.9702], ["Hf", 0.2389, 0.9472, 0.8248], ["O", 0.5662, 0.2087, 0.7085], ["O", 0.335, 0.3589, 0.736], ["O", 0.8309, 0.2947, 0.7129], ["O", 0.251, 0.4726, 0.5665], ["Mg", 0.8784, 0.2555, 0.8211], ["Hf", 0.315, 0.0937, 0.6092], ["O", 0.755, 0.23, 0.9182], ["O", 0.9263, 0.255, 0.5383], ["O", 0.7448, 0.7575, 0.9067], ["O", 0.6297, 0.1609, 0.6265], ["O", 0.2373, 0.9911, 0.6583], ["O", 0.5867, 0.5923, 0.8753], ["Hf", 0.7021, 0.2181, 0.7394], ["O", 0.4338, 0.8199, 0.6374], ["O", 0.6344, 0.6094, 0.7619], ["O", 0.9575, 0.7515, 0.6022], ["O", 0.0995, 0.0336, 0.7131], ["O", 0.7547, 0.9383, 0.9435], ["O", 0.4684, 0.274, 0.7823], ["O", 0.1149, 0.1299, 0.5083], ["O", 0.3457, 0.7223, 0.5717], ["O", 0.7649, 0.0988, 0.6986], ["Hf", 0.568, 0.253, 0.8292], ["Hf", 0.0527, 0.7508, 0.6534], ["O", 0.0288, 0.3115, 0.6027], ["Hf", 0.9245, 0.4832, 0.8509], ["O", 0.1249, 0.522, 0.6226], ["Mg", 0.7453, 0.9429, 0.7174], ["O", 0.7742, 0.6499, 0.6534], ["O", 0.9995, 0.0325, 0.5666], ["Hf", 0.0874, 0.5095, 0.6819], ["O", 0.1762, 0.2821, 0.553], ["Hf", 0.4928, 0.8527, 0.6954], ["Mg", 0.7285, 0.4737, 0.7806], ["O", 0.0728, 0.433, 0.8451], ["O", 0.9768, 0.6187, 0.6602], ["O", 0.2117, 0.6654, 0.7941], ["Hf", 0.8061, 0.4236, 0.6799], ["Hf", 0.7129, 0.6677, 0.715], ["O", 0.5216, 0.514, 0.7052], ["O", 0.843, 0.7305, 0.8326], ["O", 0.2033, 0.8909, 0.7627], ["Hf", 0.0736, 0.6187, 0.9166], ["O", 0.7249, 0.9355, 0.8548], ["O", 0.7746, 0.5253, 0.8426], ["Mg", 0.1061, 0.2916, 0.845], ["O", 0.8752, 0.4044, 0.7906], ["O", 0.7321, 0.9778, 0.7759], ["O", 0.4841, 0.0148, 0.6176], ["O", 0.4236, 0.0005, 0.7094], ["O", 0.3574, 0.9141, 0.9726], ["O", 0.5584, 0.7651, 0.5757], ["O", 0.1711, 0.6107, 0.8682], ["O", 0.0206, 0.9105, 0.6339], ["O", 0.9436, 0.1111, 0.6599], ["O", 0.3937, 0.8596, 0.5161], ["O", 0.1843, 0.74, 0.6242], ["Hf", 0.8832, 0.8395, 0.9223], ["Hf", 0.2682, 0.4492, 0.8904], ["Hf", 0.2717, 0.0, 0.7225], ["O", 0.5029, 0.7789, 0.7489], ["O", 0.0387, 0.2159, 0.8936], ["O", 0.5114, 0.8595, 0.8701], ["O", 0.6531, 0.362, 0.75], ["Hf", 0.4942, 0.8149, 0.8095], ["O", 0.4121, 0.3711, 0.8545], ["Hf", 0.546, 0.108, 0.5733], ["O", 0.1434, 0.6429, 0.7001], ["O", 0.0296, 0.2207, 0.7234], ["Hf", 0.9035, 0.3763, 0.578], ["O", 0.3422, 0.6534, 0.7301], ["O", 0.4442, 0.6537, 0.814], ["Hf", 0.7176, 0.3647, 0.8832], ["O", 0.6558, 0.1185, 0.9857], ["O", 0.4899, 0.9647, 0.8023], ["O", 0.5437, 0.9804, 0.542], ["O", 0.6047, 0.959, 0.6898], ["O", 0.8855, 0.8743, 0.5317], ["O", 0.3372, 0.8211, 0.8205], ["O", 0.3103, 0.9415, 0.5899], ["Hf", 0.6779, 0.7364, 0.6187], ["O", 0.621, 0.1111, 0.8611], ["O", 0.9244, 0.8979, 0.8093], ["O", 0.8132, 0.2717, 0.6182], ["O", 0.2615, 0.4663, 0.8216], ["O", 0.3081, 0.3125, 0.6153], ["O", 0.7577, 0.375, 0.5522], ["O", 0.9541, 0.5373, 0.9064], ["Hf", 0.0355, 0.9069, 0.7511], ["O", 0.4347, 0.1726, 0.8556], ["O", 0.6663, 0.3946, 0.6513], ["O", 0.035, 0.0516, 0.783], ["O", 0.468, 0.5233, 0.5394], ["Hf", 0.7397, 0.0826, 0.8218], ["Hf", 0.1714, 0.1567, 0.9086], ["Hf", 0.4842, 0.0292, 0.8562], ["O", 0.2155, 0.256, 0.8024], ["O", 0.9551, 0.9554, 0.899], ["Hf", 0.2151, 0.738, 0.7379], ["O", 0.9948, 0.745, 0.8946], ["O", 0.1334, 0.1292, 0.9688], ["O", 0.3788, 0.3461, 0.5121], ["O", 0.3602, 0.393, 0.9325], ["O", 0.1066, 0.8767, 0.8367], ["Hf", 0.1366, 0.1655, 0.7645], ["O", 0.7645, 0.7922, 0.7421], ["O", 0.4009, 0.5249, 0.6164], ["O", 0.527, 0.3673, 0.5941], ["O", 0.4047, 0.1538, 0.5661]]}, "structure_after_r2scan": {"lattice_angstrom": [[13.113, 0.0, 0.0], [0.0, 13.113, 0.0], [0.0, 0.0, 32.799]], "sites_fractional": [["In", 0.0041, 0.9996, 0.5011], ["In", 0.2371, 0.2493, 0.4966], ["In", 0.0422, 0.5565, 0.5073], ["In", 0.2679, 0.7465, 0.5082], ["In", 0.478, 0.9626, 0.4808], ["In", 0.765, 0.2495, 0.5077], ["In", 0.4646, 0.459, 0.4808], ["In", 0.788, 0.7568, 0.5127], ["Sb", 0.1143, 0.3888, 0.4536], ["Sb", 0.3692, 0.1257, 0.4482], ["Sb", 0.1332, 0.8691, 0.4558], ["Sb", 0.3648, 0.625, 0.4461], ["Sb", 0.6376, 0.364, 0.45], ["Sb", 0.8675, 0.1168, 0.4517], ["Sb", 0.6413, 0.8505, 0.4519], ["Sb", 0.8836, 0.629, 0.4544], ["In", 0.9956, 0.2499, 0.4037], ["In", 0.2445, 0.9962, 0.4006], ["In", 0.0037, 0.7548, 0.4021], ["In", 0.241, 0.4946, 0.3989], ["In", 0.5024, 0.2484, 0.3998], ["In", 0.7452, 0.9944, 0.4006], ["In", 0.5009, 0.7459, 0.3999], ["In", 0.7529, 0.5026, 0.4016], ["Sb", 0.125, 0.125, 0.3498], ["Sb", 0.375, 0.375, 0.3498], ["Sb", 0.125, 0.625, 0.3498], ["Sb", 0.375, 0.875, 0.3498], ["Sb", 0.625, 0.125, 0.3498], ["Sb", 0.875, 0.375, 0.3498], ["Sb", 0.625, 0.625, 0.3498], ["Sb", 0.875, 0.875, 0.3498], ["In", 0.0, 0.0, 0.2998], ["In", 0.25, 0.25, 0.2998], ["In", 0.0, 0.5, 0.2998], ["In", 0.25, 0.75, 0.2998], ["In", 0.5, 0.0, 0.2998], ["In", 0.75, 0.25, 0.2998], ["In", 0.5, 0.5, 0.2998], ["In", 0.75, 0.75, 0.2998], ["Sb", 0.125, 0.375, 0.2499], ["Sb", 0.375, 0.125, 0.2499], ["Sb", 0.125, 0.875, 0.2499], ["Sb", 0.375, 0.625, 0.2499], ["Sb", 0.625, 0.375, 0.2499], ["Sb", 0.875, 0.125, 0.2499], ["Sb", 0.625, 0.875, 0.2499], ["Sb", 0.875, 0.625, 0.2499], ["In", 0.0, 0.25, 0.1999], ["In", 0.25, 0.0, 0.1999], ["In", 0.0, 0.75, 0.1999], ["In", 0.25, 0.5, 0.1999], ["In", 0.5, 0.25, 0.1999], ["In", 0.75, 0.0, 0.1999], ["In", 0.5, 0.75, 0.1999], ["In", 0.75, 0.5, 0.1999], ["Sb", 0.125, 0.125, 0.1499], ["Sb", 0.375, 0.375, 0.1499], ["Sb", 0.125, 0.625, 0.1499], ["Sb", 0.375, 0.875, 0.1499], ["Sb", 0.625, 0.125, 0.1499], ["Sb", 0.875, 0.375, 0.1499], ["Sb", 0.625, 0.625, 0.1499], ["Sb", 0.875, 0.875, 0.1499], ["In", 0.0089, 0.9908, 0.1002], ["In", 0.2463, 0.2582, 0.1003], ["In", 0.9994, 0.4983, 0.0987], ["In", 0.2471, 0.7543, 0.0977], ["In", 0.5039, 0.9947, 0.1027], ["In", 0.7543, 0.2487, 0.099], ["In", 0.5014, 0.5023, 0.0954], ["In", 0.7558, 0.737, 0.098], ["Sb", 0.1326, 0.3846, 0.0454], ["Sb", 0.377, 0.1268, 0.056], ["Sb", 0.1464, 0.8975, 0.0466], ["Sb", 0.3666, 0.636, 0.0403], ["Sb", 0.6488, 0.3853, 0.0461], ["Sb", 0.8852, 0.1175, 0.0512], ["Sb", 0.6272, 0.8745, 0.0516], ["Sb", 0.871, 0.6051, 0.0439], ["In", 0.0215, 0.2335, 0.0028], ["In", 0.2726, 0.0621, 0.9869], ["In", 0.0053, 0.7582, 0.016], ["In", 0.2014, 0.551, 0.9921], ["In", 0.5392, 0.2209, 0.0164], ["In", 0.7451, 0.0077, 0.0034], ["In", 0.4596, 0.8132, 0.0036], ["In", 0.8076, 0.4326, 0.9837], ["O", 0.1399, 0.0665, 0.8599], ["Hf", 0.9915, 0.7569, 0.8297], ["Hf", 0.4782, 0.5205, 0.8435], ["O", 0.8665, 0.3558, 0.8721], ["O", 0.7617, 0.856, 0.617], ["O", 0.5653, 0.2926, 0.8942], ["O", 0.8042, 0.0422, 0.5979], ["Hf", 0.6184, 0.1615, 0.9263], ["O", 0.1478, 0.1325, 0.6101], ["Hf", 0.9891, 0.0183, 0.8473], ["O", 0.2332, 0.1749, 0.7157], ["O", 0.3318, 0.9817, 0.8752], ["Hf", 0.1162, 0.5419, 0.801], ["Hf", 0.6616, 0.3156, 0.5958], ["O", 0.5964, 0.4172, 0.8362], ["Hf", 0.3848, 0.8729, 0.9156], ["Hf", 0.8765, 0.6216, 0.6066], ["O", 0.2939, 0.7661, 0.9], ["O", 0.3047, 0.8502, 0.6999], ["O", 0.7192, 0.2639, 0.8343], ["Hf", 0.7623, 0.8522, 0.8039], ["O", 0.7609, 0.68, 0.5698], ["Hf", 0.3754, 0.398, 0.5695], ["O", 0.9519, 0.4341, 0.6919], ["Hf", 0.4659, 0.6193, 0.7509], ["Hf", 0.7052, 0.666, 0.8623], ["O", 0.3738, 0.1615, 0.658], ["O", 0.9779, 0.6038, 0.8142], ["O", 0.9073, 0.839, 0.9789], ["O", 0.3072, 0.1511, 0.9333], ["O", 0.8716, 0.1165, 0.8459], ["O", 0.8446, 0.4739, 0.6231], ["Hf", 0.4605, 0.6319, 0.5797], ["O", 0.8997, 0.9579, 0.7242], ["O", 0.2436, 0.0659, 0.7819], ["O", 0.1722, 0.5247, 0.9294], ["O", 0.5185, 0.8168, 0.9443], ["Mg", 0.2032, 0.6185, 0.5861], ["O", 0.0124, 0.2684, 0.7977], ["O", 0.7725, 0.5356, 0.722], ["O", 0.038, 0.7649, 0.7711], ["O", 0.4389, 0.3549, 0.6751], ["Hf", 0.3229, 0.3542, 0.7981], ["Hf", 0.2742, 0.8562, 0.6385], ["O", 0.0885, 0.6639, 0.975], ["O", 0.1698, 0.3812, 0.67], ["Hf", 0.3998, 0.2676, 0.9103], ["Hf", 0.9602, 0.3597, 0.7477], ["O", 0.5775, 0.5988, 0.6182], ["Hf", 0.0715, 0.0454, 0.6527], ["O", 0.3534, 0.5728, 0.8773], ["O", 0.5997, 0.7535, 0.6783], ["Hf", 0.9107, 0.1101, 0.7275], ["Hf", 0.8896, 0.9132, 0.5898], ["O", 0.8211, 0.1708, 0.7721], ["O", 0.6415, 0.207, 0.5483], ["Hf", 0.6316, 0.8884, 0.9086], ["O", 0.4456, 0.4827, 0.7813], ["O", 0.9461, 0.5224, 0.559], ["Mg", 0.8959, 0.2585, 0.9156], ["Hf", 0.4921, 0.3698, 0.7333], ["Hf", 0.1607, 0.3829, 0.6045], ["O", 0.0909, 0.8375, 0.7009], ["Hf", 0.2947, 0.2941, 0.6822], ["Hf", 0.5179, 0.4725, 0.6469], ["Hf", 0.7898, 0.1373, 0.64], ["O", 0.22, 0.2948, 0.8856], ["Hf", 0.5132, 0.0958, 0.6751], ["O", 0.5384, 0.0175, 0.9169], ["O", 0.4924, 0.2208, 0.9558], ["O", 0.7301, 0.4583, 0.9315], ["Hf", 0.4436, 0.8828, 0.573], ["Hf", 0.2861, 0.6898, 0.8464], ["O", 0.6186, 0.1593, 0.7857], ["O", 0.1467, 0.656, 0.5319], ["O", 0.6362, 0.7687, 0.8234], ["Hf", 0.0481, 0.1851, 0.5591], ["O", 0.0797, 0.4648, 0.7502], ["O", 0.9173, 0.3217, 0.9697], ["Hf", 0.2296, 0.9544, 0.8247], ["O", 0.5572, 0.2152, 0.7089], ["O", 0.3244, 0.365, 0.7365], ["O", 0.8183, 0.3063, 0.7134], ["O", 0.2442, 0.4748, 0.5664], ["Mg", 0.8688, 0.2631, 0.8214], ["Hf", 0.3048, 0.1025, 0.6093], ["O", 0.7464, 0.2386, 0.9189], ["O", 0.9169, 0.2589, 0.5373], ["O", 0.7355, 0.7664, 0.9082], ["O", 0.623, 0.1663, 0.627], ["O", 0.2292, 0.9998, 0.6578], ["O", 0.5747, 0.6037, 0.8749], ["Hf", 0.6926, 0.2257, 0.7397], ["O", 0.4235, 0.8279, 0.6368], ["O", 0.6242, 0.6198, 0.761], ["O", 0.9498, 0.7573, 0.601], ["O", 0.0936, 0.0364, 0.714], ["O", 0.7421, 0.9527, 0.9431], ["O", 0.4567, 0.2832, 0.7839], ["O", 0.1089, 0.1341, 0.5074], ["O", 0.3368, 0.7229, 0.5706], ["O", 0.7565, 0.1044, 0.7003], ["Hf", 0.5591, 0.2602, 0.8293], ["Hf", 0.0438, 0.7576, 0.6525], ["O", 0.0207, 0.3157, 0.6009], ["Hf", 0.9139, 0.491, 0.8505], ["O", 0.1158, 0.5264, 0.6217], ["Mg", 0.7352, 0.9489, 0.7186], ["O", 0.7664, 0.6553, 0.6527], ["O", 0.9919, 0.0363, 0.5645], ["Hf", 0.0788, 0.5149, 0.6813], ["O", 0.171, 0.2834, 0.553], ["Hf", 0.4823, 0.8586, 0.6954], ["Mg", 0.7207, 0.4811, 0.7798], ["O", 0.0637, 0.4458, 0.8463], ["O", 0.9693, 0.6248, 0.6591], ["O", 0.2128, 0.6611, 0.7888], ["Hf", 0.7975, 0.4337, 0.6795], ["Hf", 0.7047, 0.6766, 0.7146], ["O", 0.5131, 0.5182, 0.7057], ["O", 0.8343, 0.7328, 0.8333], ["O", 0.1975, 0.8952, 0.7625], ["Hf", 0.0607, 0.6369, 0.9149], ["O", 0.7162, 0.9422, 0.8556], ["O", 0.761, 0.5286, 0.8446], ["Mg", 0.0956, 0.3025, 0.8454], ["O", 0.865, 0.4114, 0.7907], ["O", 0.7272, 0.9843, 0.777], ["O", 0.4754, 0.0223, 0.6182], ["O", 0.4145, 0.0064, 0.7093], ["O", 0.3479, 0.9191, 0.9725], ["O", 0.5484, 0.7686, 0.5757], ["O", 0.1339, 0.6593, 0.8596], ["O", 0.0114, 0.9177, 0.6339], ["O", 0.9359, 0.1167, 0.6625], ["O", 0.3874, 0.8626, 0.5159], ["O", 0.1755, 0.7476, 0.6235], ["Hf", 0.8712, 0.856, 0.9237], ["Hf", 0.2634, 0.4491, 0.8907], ["Hf", 0.2621, 0.0071, 0.7225], ["O", 0.4945, 0.7891, 0.7495], ["O", 0.0295, 0.2234, 0.8938], ["O", 0.5011, 0.8681, 0.8705], ["O", 0.641, 0.3679, 0.7523], ["Hf", 0.4858, 0.8212, 0.8102], ["O", 0.3984, 0.3813, 0.8562], ["Hf", 0.5375, 0.1135, 0.5739], ["O", 0.1374, 0.6469, 0.699], ["O", 0.018, 0.2248, 0.7244], ["Hf", 0.8945, 0.3811, 0.5775], ["O", 0.3418, 0.6654, 0.7245], ["O", 0.4343, 0.6626, 0.8134], ["Hf", 0.7073, 0.3746, 0.8828], ["O", 0.6482, 0.1261, 0.9866], ["O", 0.4794, 0.9717, 0.8033], ["O", 0.536, 0.9855, 0.5425], ["O", 0.595, 0.9645, 0.6902], ["O", 0.8773, 0.8791, 0.5309], ["O", 0.3274, 0.8275, 0.8208], ["O", 0.3026, 0.9492, 0.5892], ["Hf", 0.6686, 0.7399, 0.618], ["O", 0.6115, 0.1186, 0.8615], ["O", 0.9172, 0.8998, 0.8116], ["O", 0.8065, 0.2768, 0.6183], ["O", 0.2453, 0.4734, 0.823], ["O", 0.2985, 0.313, 0.6153], ["O", 0.7488, 0.3787, 0.5524], ["O", 0.9428, 0.5539, 0.9048], ["Hf", 0.0295, 0.9092, 0.7526], ["O", 0.4253, 0.1803, 0.8564], ["O", 0.6587, 0.4011, 0.6512], ["O", 0.0206, 0.0591, 0.7824], ["O", 0.4632, 0.5241, 0.5394], ["Hf", 0.7304, 0.0894, 0.8226], ["Hf", 0.1608, 0.1624, 0.9082], ["Hf", 0.4742, 0.0366, 0.8571], ["O", 0.2059, 0.2641, 0.8026], ["O", 0.9471, 0.9707, 0.901], ["Hf", 0.2108, 0.7427, 0.7356], ["O", 0.9778, 0.7613, 0.8963], ["O", 0.1241, 0.1352, 0.9685], ["O", 0.3737, 0.3482, 0.5117], ["O", 0.3492, 0.396, 0.9346], ["O", 0.0976, 0.8855, 0.8356], ["Hf", 0.1267, 0.1725, 0.7653], ["O", 0.7556, 0.7991, 0.743], ["O", 0.3932, 0.5265, 0.6157], ["O", 0.5183, 0.3689, 0.5949], ["O", 0.3964, 0.1603, 0.566]]}, "definitions": "The barrier for holes is the channel's valence edge less the insulator's, and that for electrons is the insulator's conduction edge less the channel's. By our own rule, the glass's valence edge passes over one filled level for every 20 anions, which in oxides usually puts it 0.2 to 0.7 eV under the highest, and with nitrogen can put it further. Its conduction edge passes over up to as many empty levels that are spread over fewer than ten atoms.", "notes_on_the_results": {"caveats": ["The channel has next to no gap in this calculation, and any that the real one has would lower the barrier for electrons."]}, "run_times": ["r²SCAN and HSE06 on the channel's crystal in our DFT code (8 atoms): 59 s on 16 vCPUs (AMD EPYC).", "melt, quench and vibrations of the glass with PET-MAD, 6 runs (104 atoms): 1,799 to 2,653 s each on 4 vCPUs (AMD EPYC).", "r²SCAN relaxation of the glass in our DFT code, 6 runs (104 atoms): 200 to 712 s each on 16 vCPUs (AMD EPYC).", "levels of the glass in our DFT code, once with HSE06 and twice with dielectric-dependent PBE0, 6 runs (104 atoms): 451 to 629 s each on 16 vCPUs (AMD EPYC).", "melt and quench of the insulator on the channel with PET-MAD, 10 runs (277 atoms): 995 to 1,517 s each on 16 vCPUs (AMD EPYC).", "r²SCAN relaxation of the stack in our DFT code, 10 runs (277 atoms): 444 to 1,409 s each on 16 vCPUs (AMD EPYC, Intel Xeon)."]}